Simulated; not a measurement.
{"formula": "Mg4InBi", "space_group": "P4/mmm", "property": "plasma frequency and Fermi velocity", "method": {"name": "r²SCAN", "program": "The DFT code and BoltzTraP2 26.3.1", "known_error": "In our tests on 28 metals, its plasma frequencies missed the measured ones by 13% in the median and were mostly too high, most of all in the magnets Fe and FeSn, at 1.7 and 2.6 times the measured."}, "notes": ["BoltzTraP2 interpolated the bands from 320 irreducible k-points. The sums over the Fermi surface are at 300 K, without spin–orbit coupling. The plasma frequency is Drude's, unscreened. All electrons are taken to have one mean free path λ, which isn't calculated. Correlations that make electrons heavier are left out."], "caution": "Some of these results are doubtful; see the notes after them.", "values": {"plasma_frequency_eV": 1.09, "rms_fermi_velocity_1e5_m_per_s": 4.01, "resistivity_times_mean_free_path_1e-16_ohm_m2": 177, "lowest_plasma_frequency_eV": 0.94, "highest_plasma_frequency_eV": 1.16, "resistivity_times_mean_free_path_along_best_axis_1e-16_ohm_m2": 168, "resistivity_times_mean_free_path_along_worst_axis_1e-16_ohm_m2": 199}, "structure": {"cell": {"a": 4.825, "c": 6.908}, "sites": [["Mg", "4i", 0, 0.5, 0.2288], ["In", "1a", 0, 0, 0], ["Bi", "1d", 0.5, 0.5, 0.5]], "relaxed_in": "r²SCAN", "starting_structure": "a calculated one from the Alexandria database"}, "ground_state": {"method": "r²SCAN", "program": "dft", "energy_above_hull_meV_per_atom": 13, "magnetic_order": "none"}, "notes_on_the_results": {"notes": ["The plasma frequency is 1.16 eV in the ab plane and 0.94 along c, with a root mean square of 1.09. On their own k-mesh, these sums have 0.076 states per eV and atom at the Fermi level.", "The resistivity times λ is 168 × 10⁻¹⁶ Ω m² in the ab plane and 199 along c, with a harmonic mean of 177.", "In this method it has few carriers, whose number rests on a slight overlap of the bands, so these figures are only rough."]}, "run_times": {"this_property": ["r²SCAN single point with band energies, 2 runs (6 atoms, 256 k-points): 9 s (bands at 135 k-points) and 10 s (bands at 60 k-points) on 4 vCPUs (AMD EPYC).", "r²SCAN single point with band energies, 3 runs (6 atoms, 256 k-points, bands at 320 k-points): 8 to 13 s each on 16 vCPUs (AMD EPYC), summing to 29 s.", "BoltzTraP2, band interpolation and Boltzmann transport, 3 runs (6 atoms, 6 bands): from 5 s (60 irreducible k-points) to 8 s (320 irreducible k-points) on 4 vCPUs (AMD EPYC), summing to 20 s.", "Together these used 10 vCPU-minutes."]}}